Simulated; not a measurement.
{"formula": "Rb4CuZn3F12", "space_group": "I4/mmm", "property": "magnetic ground state among collinear orders", "method": {"name": "r²SCAN", "program": "dft", "known_error": "On insulators without a U in our tests, it told rightly whether a magnet has a net moment or is an antiferromagnet in 124 of 135, missed measured ordered moments by 0.4 μB on average, and gave an order to 9 of 22 that really have none. Its competing phases and elements may have used any of our builds. Put on one zero, their energies agreed within 0.13 meV per atom in nine of ten, but about one magnetic run in fifty ended in another state."}, "notes": ["The moments are spins alone, and a site's is that within a sphere whose radius is about 0.4 of its atom's shortest bond.", "A label such as F2 counts that element's sites, in the structure's order."], "caution": "Some of these results are doubtful; see the notes after them.", "values": {"magnetic_order": "antiferromagnetic", "kind_of_order_is_decided_in_this_method": false, "net_moment_μB_per_formula_unit": 0.0, "site_moments_μB": {"Cu": [0.77, -0.77], "F2": [0.06, -0.06]}, "list_of_orders_from_another_structure_or_filling": [{"order": "the ground state's order (spins opposed in half of the Cu–Cu pairs at 7.12 Å)", "energy_meV_per_magnetic_atom": -0.3}, {"order": "spins opposed in all of the Cu–Cu pairs at 7.12 Å", "energy_meV_per_magnetic_atom": 0.0}, {"order": "parallel spins", "energy_meV_per_magnetic_atom": 0}]}, "structure": {"cell": {"a": 8.264, "c": 8.128}, "sites": [["Rb", "8f", 0.25, 0.25, 0.25], ["Cu", "2a", 0, 0, 0], ["Zn", "2b", 0, 0, 0.5], ["Zn", "4c", 0, 0.5, 0], ["F", "4d", 0, 0.5, 0.25], ["F", "4e", 0, 0, 0.2351], ["F", "8i", 0.2569, 0, 0], ["F", "8j", 0.2559, 0.5, 0]], "relaxed_in": "r²SCAN", "starting_structure": "a calculated one from the Alexandria database"}, "ground_state": {"method": "r²SCAN", "program": "dft", "energy_above_hull_meV_per_atom": 12}, "notes_on_the_results": {"notes": ["By their coarse meshes of k-points, the list's energies can be several meV off.", "The runs in the list of orders had another structure, spin state or filling of the orbitals than the ground state, so their energies don't measure the coupling of its spins.", "The crystal's relaxation began in space group Im-3m with 20 atoms in the primitive cell, and didn't keep that symmetry.", "The magnetic order is undecided, since the lowest states are too close to rank with confidence. One of them has a net moment of 1.0 μB per formula unit, and the values are for another. Spins are opposed in half of the Cu–Cu pairs at 7.12 Å and in all at 8.13 Å. The spins form alternating (011) layers, 5.8 Å apart. In the usual cubic axes of the undistorted crystal, they are (110) layers. With its spins parallel, the net moment is 1.00 μB per formula unit, which counts the spin outside the spheres too. The spins lie 7.1 Å or more apart and hardly couple, so they would be paramagnetic at all but the lowest temperatures.", "This is the lowest state found from 11 collinear starts. The list's distances and energies, per Cu, are from rougher runs with fewer k-points, on one structure close to the final one. With the two compared states relaxed and with the full k-points, this state lies 0.3 meV per Cu below parallel spins. In the rougher runs, an opposed order at −0.3 meV per Cu has a gap in r²SCAN that is 0.10 eV wider than parallel spins'.", "The starting structure's symmetry leaves electrons in a partly filled degenerate level, so strains that split it were tried too, and led to this state.", "Parallel spins gain 271 meV per Cu on leaving the crystal's symmetry, under which the electrons share a degenerate level's orbitals equally. That comes from filling some of those orbitals rather than others, together with the distortion, and mostly from the filling if the atoms hardly move. The comparison of the orders allows for it.", "Without a U, the gap in r²SCAN of a compound with moments on an open d shell can be several times too narrow."]}}